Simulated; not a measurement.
{"formula": "Mo3N2", "space_group": "R-3c", "property": "orbital make-up of the electronic states", "method": {"name": "r²SCAN, with Löwdin's projections of the states", "program": "our DFT code", "known_error": "In our tests on 61 crystals, our DFT code and VASP agreed within 0.05 eV on a centre and 1 point on a share nine times in ten, but another choice of orbitals often changes a share by 10 to 60% of itself, and typically moves a centre by 0.1 eV, or by 0.3 for an early metal's d and 0.7 for a metal's p."}, "notes": ["Our DFT code projects the states on free atoms' orbitals, made orthogonal by Löwdin's method, and our own script averages over energy, so counts and shares are approximate.", "A shell's centre is the mean energy of the middle 80% of its filled states, over all its element's atoms, and its marks are the means around their 10% and 90% points. Its count includes its share of the bonds, so a formally empty shell has one too.", "What a shell has below the lowest energy that is counted, as in the 2s bands of N, O and F, is left out, so its count can be short.", "Energies are from the Fermi level, and states are counted down to −12 eV. A shell may have gaps between its marks, so its centre is a mean and needn't be a level. Weight in a distant band can pull a mark far out, and the centre too.", "Densities of states are of both spins, and are converged to about 5%, except beside narrow peaks and in dips. Those at the Fermi level are averaged over about 0.1 eV, so beside a steep edge they take in its tail.", "The rest of the states lies in shells that aren't named, such as most elements' outer s, or in no orbital, as between the atoms. Most metals' empty p shells aren't projected on, so their neighbours' counts and shares take in part of that weight."], "caution": "The crystal's structure or ground state is in some doubt; see the notes after the results.", "structure": {"cell": {"a": 5.003, "c": 15.681}, "sites": [["Mo", "18e", 0.3335, 0, 0.25], ["N", "12c", 0, 0, 0.1625]], "relaxed_in": "r²SCAN", "starting_structure": "a calculated one from the Alexandria database"}, "values": {"filled_shells": {"Mo 4d": {"electrons_per_atom": 4.8, "centre_eV": -3.59, "lower_mark_eV": -7.8, "upper_mark_eV": -0.6}, "N 2p": {"electrons_per_atom": 4.0, "centre_eV": -6.94, "lower_mark_eV": -8.5, "upper_mark_eV": -4.0}}, "states_at_the_fermi_level_per_eV_per_atom": 0.61, "mean_states_per_eV_per_atom_in_ranges_from_the_fermi_level": {"−1.5 to 0 eV": 0.49, "−0.3 to 0 eV": 0.46, "0 to 0.3 eV": 0.6, "0 to 1.5 eV": 0.62}, "shares_at_the_fermi_level_percent": {"Mo 4d": 90, "N 2p": 6, "the rest": 4}, "states_at_the_fermi_level_per_eV_per_atom_of_its_element": {"Mo 4d": 0.92, "N 2p": 0.096}}, "ground_state": {"method": "r²SCAN", "program": "our DFT code", "energy_above_hull_meV_per_atom": 93, "magnetic_order": "none"}, "notes_on_the_results": {"notes": ["Within 1.5 eV of the Fermi level the density of states, per eV and atom and averaged over about 0.1 eV, is highest (0.78) at the upper end of that range. Within 1.5 eV of the Fermi level it is lowest (0.22) at the lower end of that range.", "The remaining notes are on the crystal's structure and ground state.", "Another structure of this formula, one from OQMD in space group R-3m, lies 78 meV per atom below the crystal."]}, "run_times": {"this_property": ["Our DFT code, r²SCAN single point with density of states (10 atoms, 9×9×9 k-mesh, 16×16×16 k-mesh for the density of states): 18 s on 16 vCPUs (AMD EPYC)."]}}